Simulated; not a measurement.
{"formula": "CoSnSb", "space_group": "F-43m", "property": "Mössbauer parameters", "of": {"nucleus": "119Sn"}, "method": {"name": "r²SCAN", "program": "dft", "known_error": "In our tests its isomer shifts missed 27 measured ones by 0.12 mm/s on average, and its splittings were typically a quarter off, and too large for tin(II)."}, "notes": ["The parameters are for atoms at rest. Velocities are for the γ ray of 23.87 keV.", "The isomer shift is against CaSnO₃ or SnO₂, from the density at the nucleus by a straight line that is fitted to the measured shifts of 27 sites. How well it ranks similar crystals hasn't been tested.", "The values leave out spin–orbit coupling.", "The remaining notes are on the crystal's structure and ground state.", "r²SCAN puts the magnetic metals Cr, Fe and Co too low in energy beside many of their compounds, so one that has been made can seem unstable, most of all where that element is among its competing phases. r²SCAN puts grey tin, the reference for Sn, about 0.1 eV per atom too far below white tin, the metal (against the real difference in Mehl et al., arXiv:2010.07168). So a metal's formation energy can be about 0.1 eV too high for each Sn atom, as our fit to measured intermetallics also finds, with a wide scatter. That changes its energy above the hull only where elemental Sn is a competing phase."], "structure": {"cell": {"a": 6.187}, "sites": [["Co", "4a", 0, 0, 0], ["Sn", "4c", 0.25, 0.25, 0.25], ["Sb", "4d", 0.75, 0.75, 0.75]], "relaxed_in": "r²SCAN", "starting_structure": "a calculated one from the Open Quantum Materials Database"}, "values": {"sites": {"Sn": {"isomer_shift_mm_per_s": 1.97, "quadrupole_splitting_mm_per_s": 0}}}, "ground_state": {"method": "r²SCAN", "program": "dft", "energy_above_hull_meV_per_atom": 149, "magnetic_order": "none"}, "notes_on_the_results": {"notes": ["By Löwdin's projections, Sn's valence shell holds 1.50 s and 2.62 p electrons. These counts move charge from anions to cations, so they compare only between sites with like neighbours, and to about 0.03 electron. In a few test crystals an s electron was worth about +3.6 mm/s of shift, and a p electron −0.4."]}, "run_times": {"this_property": ["r²SCAN single point with electric field gradients, 2 runs (3 atoms): 22 s (19×19×19 k-mesh) and 41 s (26×26×26 k-mesh) on 4 vCPUs (Intel Xeon).", "r²SCAN single point (3 atoms, 15×15×15 k-mesh): 17 s on 4 vCPUs (Intel Xeon).", "Together these used 5.3 vCPU-minutes."]}}